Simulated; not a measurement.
{"series": "Ions by the loss of Me from Si(O)MeX, in the gas", "what_changes": "the ligand X", "about": "These values are gathered from the members' own records, and the series may have further members that aren't given here. A pair of members is compared in the methods that have both. The methods disagree on it if two put it in opposite orders, each by more than any stated margin, and it's otherwise too close to tell if one is within that margin. Signs are counted likewise. A percentage is null where the mean size is within the margin. Agreement between methods doesn't show that they're right.", "quantities": [{"quantity": "the threshold at 0 K of dissociative attachment, with the electron on what is lost, in eV", "methods_and_checks": ["A threshold is the least energy that an electron has to bring for the parts at rest, with no barrier or resonance calculated, and a negative one means that the step gives out energy. Single points in PySCF, in a triple-zeta basis with diffuse functions (quadruple zeta for CCSD(T)), on ωB97X-D3(BJ) structures, with a shared spin–orbit shift and, unless the value is vertical, zero-point energy. A member may never have been made. Each ion has the lowest form that any start reached. Other isomers weren't searched for, and may lie lower. Thresholds of attachment aren't checked against measurements."], "members": [{"member": "e⁻ + Si(O)HMe → Si(O)H + CH3⁻ (X = H)", "ωB97M-V": 3.57, "PBE0-D3(BJ)": 3.58, "r²SCAN-D4": 3.44, "B2GP-PLYP-D3(BJ)": 3.56, "CCSD(T)": 3.52}, {"member": "e⁻ + Si(O)MeF → SiOF + CH3⁻ (X = F)", "ωB97M-V": 3.76, "PBE0-D3(BJ)": 3.76, "r²SCAN-D4": 3.62, "B2GP-PLYP-D3(BJ)": 3.75, "CCSD(T)": 3.72}, {"member": "e⁻ + Si(O)MeCl → SiOCl + CH3⁻ (X = Cl)", "ωB97M-V": 3.65, "PBE0-D3(BJ)": 3.65, "r²SCAN-D4": 3.5, "B2GP-PLYP-D3(BJ)": 3.64, "CCSD(T)": 3.6}], "agreement": {"margin": 0.05, "all methods": {"on_each_member's_sign": {"agree": 3, "disagree": 0}, "on_each_pair's_order": {"agree": 3, "disagree": 0}}, "PBE0-D3(BJ) against ωB97M-V": {"on_each_member's_sign": {"agree": 3, "disagree": 0}, "on_each_pair's_order": {"agree": 3, "disagree": 0}, "mean_difference": 0.00333, "mean_absolute_difference_as_percent_of_the_mean_size": 0.1, "mean_absolute_difference_in_changes_between_members_as_percent_of_their_mean_size": 5.3}, "r²SCAN-D4 against ωB97M-V": {"on_each_member's_sign": {"agree": 3, "disagree": 0}, "on_each_pair's_order": {"agree": 3, "disagree": 0}, "mean_difference": -0.14, "mean_absolute_difference_as_percent_of_the_mean_size": 3.8, "mean_absolute_difference_in_changes_between_members_as_percent_of_their_mean_size": 10.5}, "B2GP-PLYP-D3(BJ) against ωB97M-V": {"on_each_member's_sign": {"agree": 3, "disagree": 0}, "on_each_pair's_order": {"agree": 3, "disagree": 0}, "mean_difference": -0.01, "mean_absolute_difference_as_percent_of_the_mean_size": 0.3, "mean_absolute_difference_in_changes_between_members_as_percent_of_their_mean_size": 0.0}, "CCSD(T) against ωB97M-V": {"on_each_member's_sign": {"agree": 3, "disagree": 0}, "on_each_pair's_order": {"agree": 3, "disagree": 0}, "mean_difference": -0.0467, "mean_absolute_difference_as_percent_of_the_mean_size": 1.3, "mean_absolute_difference_in_changes_between_members_as_percent_of_their_mean_size": 5.3}}}, {"quantity": "the threshold at 0 K of dissociative ionisation, in eV", "methods_and_checks": ["A threshold is the least energy that an electron has to bring for the parts at rest, with no barrier or resonance calculated, and a negative one means that the step gives out energy. Single points in PySCF, in a triple-zeta basis with diffuse functions (quadruple zeta for CCSD(T)), on ωB97X-D3(BJ) structures, with a shared spin–orbit shift and, unless the value is vertical, zero-point energy. A member may never have been made. Each ion has the lowest form that any start reached. Other isomers weren't searched for, and may lie lower. The check that follows covers only the members that are marked as within it. On 16 measured thresholds of dissociative ionisation (of halomethanes, three hydrides and three carbonyls), ωB97M-V is off by a mean of 0.25 eV (2.1%), which passes the limit of 3% that was set beforehand, as do its trends."], "members": [{"member": "e⁻ + Si(O)HMe → Si(O)H⁺ (rearranged) + CH3 + 2 e⁻ (X = H)", "note": "Si(O)H⁺ has 1 stretched or broken Si–H bond (2.50 Å) and 1 new O–H contact at a bonding distance (0.96 Å). So this value isn't comparable with an intact ion's.", "ωB97M-V": 9.63, "PBE0-D3(BJ)": 9.88, "r²SCAN-D4": 9.94, "B2GP-PLYP-D3(BJ)": 9.82, "CCSD(T)": 9.85}, {"member": "e⁻ + Si(O)MeF → SiOF⁺ + CH3 + 2 e⁻ (X = F)", "ωB97M-V": 13.88, "PBE0-D3(BJ)": 13.92, "r²SCAN-D4": 13.71, "B2GP-PLYP-D3(BJ)": 13.73, "CCSD(T)": 13.78}, {"member": "e⁻ + Si(O)MeCl → SiOCl⁺ + CH3 + 2 e⁻ (X = Cl)", "ωB97M-V": 12.97, "PBE0-D3(BJ)": 13.0, "r²SCAN-D4": 12.8, "B2GP-PLYP-D3(BJ)": 12.84, "CCSD(T)": 12.91}], "agreement": {"margin": 0.05, "all methods": {"on_each_member's_sign": {"agree": 3, "disagree": 0}, "on_each_pair's_order": {"agree": 3, "disagree": 0}}, "PBE0-D3(BJ) against ωB97M-V": {"on_each_member's_sign": {"agree": 3, "disagree": 0}, "on_each_pair's_order": {"agree": 3, "disagree": 0}, "mean_difference": 0.107, "mean_absolute_difference_as_percent_of_the_mean_size": 0.9, "mean_absolute_difference_in_changes_between_members_as_percent_of_their_mean_size": 5.2}, "r²SCAN-D4 against ωB97M-V": {"on_each_member's_sign": {"agree": 3, "disagree": 0}, "on_each_pair's_order": {"agree": 3, "disagree": 0}, "mean_difference": -0.01, "mean_absolute_difference_as_percent_of_the_mean_size": 1.8, "mean_absolute_difference_in_changes_between_members_as_percent_of_their_mean_size": 11.3}, "B2GP-PLYP-D3(BJ) against ωB97M-V": {"on_each_member's_sign": {"agree": 3, "disagree": 0}, "on_each_pair's_order": {"agree": 3, "disagree": 0}, "mean_difference": -0.03, "mean_absolute_difference_as_percent_of_the_mean_size": 1.3, "mean_absolute_difference_in_changes_between_members_as_percent_of_their_mean_size": 8.0}, "CCSD(T) against ωB97M-V": {"on_each_member's_sign": {"agree": 3, "disagree": 0}, "on_each_pair's_order": {"agree": 3, "disagree": 0}, "mean_difference": 0.02, "mean_absolute_difference_as_percent_of_the_mean_size": 1.0, "mean_absolute_difference_in_changes_between_members_as_percent_of_their_mean_size": 7.5}}}, {"quantity": "the threshold at 0 K of dissociative attachment, with the electron on what remains, in eV", "methods_and_checks": ["A threshold is the least energy that an electron has to bring for the parts at rest, with no barrier or resonance calculated, and a negative one means that the step gives out energy. Single points in PySCF, in a triple-zeta basis with diffuse functions (quadruple zeta for CCSD(T)), on ωB97X-D3(BJ) structures, with a shared spin–orbit shift and, unless the value is vertical, zero-point energy. A member may never have been made. Each ion has the lowest form that any start reached. Other isomers weren't searched for, and may lie lower. Thresholds of attachment aren't checked against measurements."], "members": [{"member": "e⁻ + Si(O)HMe → Si(O)H⁻ + CH3 (X = H)", "ωB97M-V": 1.59, "PBE0-D3(BJ)": 1.61, "r²SCAN-D4": 1.5, "B2GP-PLYP-D3(BJ)": 1.63, "CCSD(T)": 1.56}, {"member": "e⁻ + Si(O)MeF → SiOF⁻ + CH3 (X = F)", "ωB97M-V": 0.82, "PBE0-D3(BJ)": 0.88, "r²SCAN-D4": 0.8, "B2GP-PLYP-D3(BJ)": 0.85, "CCSD(T)": 0.81}, {"member": "e⁻ + Si(O)MeCl → SiOCl⁻ + CH3 (X = Cl)", "ωB97M-V": 0.48, "PBE0-D3(BJ)": 0.56, "r²SCAN-D4": 0.46, "B2GP-PLYP-D3(BJ)": 0.5, "CCSD(T)": 0.48}], "agreement": {"margin": 0.05, "all methods": {"on_each_member's_sign": {"agree": 3, "disagree": 0}, "on_each_pair's_order": {"agree": 3, "disagree": 0}}, "PBE0-D3(BJ) against ωB97M-V": {"on_each_member's_sign": {"agree": 3, "disagree": 0}, "on_each_pair's_order": {"agree": 3, "disagree": 0}, "mean_difference": 0.0533, "mean_absolute_difference_as_percent_of_the_mean_size": 5.5, "mean_absolute_difference_in_changes_between_members_as_percent_of_their_mean_size": 5.4}, "r²SCAN-D4 against ωB97M-V": {"on_each_member's_sign": {"agree": 3, "disagree": 0}, "on_each_pair's_order": {"agree": 3, "disagree": 0}, "mean_difference": -0.0433, "mean_absolute_difference_as_percent_of_the_mean_size": 4.5, "mean_absolute_difference_in_changes_between_members_as_percent_of_their_mean_size": 6.3}, "B2GP-PLYP-D3(BJ) against ωB97M-V": {"on_each_member's_sign": {"agree": 3, "disagree": 0}, "on_each_pair's_order": {"agree": 3, "disagree": 0}, "mean_difference": 0.03, "mean_absolute_difference_as_percent_of_the_mean_size": 3.1, "mean_absolute_difference_in_changes_between_members_as_percent_of_their_mean_size": 1.8}, "CCSD(T) against ωB97M-V": {"on_each_member's_sign": {"agree": 3, "disagree": 0}, "on_each_pair's_order": {"agree": 3, "disagree": 0}, "mean_difference": -0.0133, "mean_absolute_difference_as_percent_of_the_mean_size": 1.4, "mean_absolute_difference_in_changes_between_members_as_percent_of_their_mean_size": 2.7}}}]}